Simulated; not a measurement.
{"formula": "Sr6Pd2In", "space_group": "Immm", "property": "plasma frequency and Fermi velocity", "method": {"name": "r²SCAN", "program": "The DFT code and BoltzTraP2 26.3.1", "known_error": "In our tests on 28 metals, its plasma frequencies missed the measured ones by 13% in the median and were mostly too high, most of all in the magnets Fe and FeSn, at 1.7 and 2.6 times the measured."}, "notes": ["BoltzTraP2 interpolated the bands from 8631 irreducible k-points. The sums over the Fermi surface are at 300 K, without spin–orbit coupling. The plasma frequency is Drude's, unscreened. All electrons are taken to have one mean free path λ, which isn't calculated. Correlations that make electrons heavier are left out.", "These are the figures of the magnetic order that is given, and can change much with that order.", "The remaining notes are on the crystal's structure and ground state.", "r²SCAN can give a metal moments that are too large, or that the real one lacks, and can choose the wrong order."], "structure": {"cell": {"a": 10.289, "b": 10.702, "c": 11.636}, "sites": [["Sr", "8l", 0, 0.3098, 0.2412], ["Sr", "8m", 0.1808, 0, 0.1612], ["Sr", "8n", 0.2902, 0.324, 0], ["Pd", "4g", 0, 0.1895, 0], ["Pd", "4i", 0, 0, 0.3771], ["In", "2b", 0, 0.5, 0.5], ["In", "2d", 0.5, 0, 0.5]], "relaxed_in": "r²SCAN", "starting_structure": "a calculated one from the Alexandria database"}, "values": {"plasma_frequency_eV": 2.18, "rms_fermi_velocity_1e5_m_per_s": 3.04, "resistivity_times_mean_free_path_1e-16_ohm_m2": 36.1, "lowest_plasma_frequency_eV": 1.68, "highest_plasma_frequency_eV": 2.7, "resistivity_times_mean_free_path_along_best_axis_1e-16_ohm_m2": 28.5, "resistivity_times_mean_free_path_along_worst_axis_1e-16_ohm_m2": 49.6, "spin_polarisation_of_current_percent": -3}, "ground_state": {"method": "r²SCAN", "program": "dft", "energy_above_hull_meV_per_atom": 39, "magnetic_order": "ferromagnetic"}, "notes_on_the_results": {"notes": ["The plasma frequency is 2.70 eV along b, 2.04 along a and 1.68 along c, with a root mean square of 2.18.", "The resistivity times λ is 28.5 × 10⁻¹⁶ Ω m² along b, 35.8 along a and 49.6 along c, with a harmonic mean of 36.1.", "The mean plasma frequency is 1.52 eV for the majority spin and 1.56 eV for the minority spin, which add in squares. In these sums the two spins have 0.20 and 0.50 states per eV and atom, with root-mean-square velocities of 3.94 and 2.58 × 10⁵ m/s. With one relaxation time, the current's spin polarisation is 3%, in favour of the minority spin."]}, "run_times": {"this_property": ["r²SCAN single point with band energies, 35 runs (18 atoms, 192 k-points, spin-polarised): from 84 s (bands at 64 k-points) to 4.9 min (bands at 320 k-points) on 16 vCPUs (AMD EPYC), summing to 2.0 h.", "BoltzTraP2, band interpolation and Boltzmann transport, 6 runs (18 atoms): from 3 s (18 bands, 27 irreducible k-points) to 63 s (19 bands, 3,060 irreducible k-points) on 4 vCPUs (Intel Xeon), summing to 85 s.", "BoltzTraP2, band interpolation and Boltzmann transport (18 atoms, 19 bands, 8,631 irreducible k-points): 5.3 min on 32 vCPUs (AMD EPYC).", "Together these used 34 vCPU-hours."]}}